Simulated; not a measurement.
{"formula": "Cs2SnOS2", "space_group": "C2/m", "property": "effective masses", "method": {"name": "r²SCAN+rVV10 without spin–orbit coupling or phonons, as the bare bands' conductivity masses, averaged over each edge's carriers at 300 K", "program": "The DFT code and BoltzTraP2 26.3.1", "known_error": "In our tests against HSE06 with spin–orbit coupling, r²SCAN's mean masses were 8% off for the electrons of 12 semiconductors and 13% off for the holes of nine, which were mostly too light."}, "notes": ["A carrier's mass is the harmonic mean over directions.", "The distance to the next band is the least at one k-point, among the states within 0.1 eV of the edge.", "Coordinates of k are in the reciprocal axes of the conventional cell.", "The remaining notes are on the crystal's structure and ground state.", "The gap in r²SCAN+rVV10 is typically 20 to 30% too narrow, by our tests."], "structure": {"cell": {"a": 14.793, "b": 7, "c": 10.118, "beta": 131.41}, "sites": [["Cs", "4i", 0.0582, 0, 0.2966], ["Cs", "4i", 0.3154, 0, 0.199], ["Sn", "4i", 0.3798, 0, 0.8171], ["O", "4g", 0, 0.3021, 0], ["S", "4i", 0.1994, 0, 0.7613], ["S", "4i", 0.3768, 0, 0.5838]], "relaxed_in": "r²SCAN+rVV10", "starting_structure": "a calculated one, made by putting other elements into a structure from the Materials Project or the Crystallography Open Database and relaxing it with the learned potential PET-OMat"}, "values": {"electron_mass_mₑ": 0.47, "electron_masses_by_direction_mₑ": {"at 14° from a": 0.39, "at 14° from the normal to the ab plane": 0.43, "along b": 0.7}, "electron_density_of_states_mass_mₑ": 0.47, "effective_density_of_conduction_states_at_300_K_per_cm3": 8e+18, "conduction_bottom_at": "Γ", "distance_to_the_next_conduction_band_eV": 1.25, "hole_mass_mₑ": 2.5, "hole_masses_by_direction_mₑ": {"along b": 1.0, "at 18° from the normal to the ab plane": 6.2, "at 18° from a": 14}, "hole_density_of_states_mass_mₑ": 4.8, "effective_density_of_valence_states_at_300_K_per_cm3": 2.7e+20, "valence_top_at": "zone-boundary point k = (1, 0, 0)", "distance_to_the_next_valence_band_eV": 0.01}, "ground_state": {"method": "r²SCAN+rVV10", "program": "dft", "energy_above_hull_meV_per_atom": 80, "magnetic_order": "none"}, "notes_on_the_results": {"notes": ["The valence band comes within 0.02 eV of its top at Γ too."]}, "run_times": {"this_property": ["r²SCAN+rVV10 single point with band energies, 5 runs (12 atoms, 24 k-points): from 7 s (bands at 206 k-points) to 25 s (bands at 320 k-points) on 16 vCPUs, summing to 61 s.", "r²SCAN+rVV10 single point with band energies (12 atoms, 24 k-points, bands at 5 k-points): 12 s on 4 vCPUs (Intel Xeon).", "BoltzTraP2, band interpolation and Boltzmann transport (12 atoms, 8 bands, 482 irreducible k-points): 21 s on 4 vCPUs (AMD EPYC).", "Together these used 18 vCPU-minutes."]}}